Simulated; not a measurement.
{"formula": "RbLiSbCl6", "space_group": "P312", "property": "relaxed structure and formation energy", "method": {"name": "r²SCAN+rVV10", "program": "dft"}, "notes": ["A learned potential took the relaxation's first steps, and DFT finished it. No distortion of lower symmetry was looked for, except any that an order of spins or orbitals brings, so the crystal may be unstable against one.", "The values with spin–orbit coupling rest on a further run, with no atom moved and the spins started along c. All the others leave it out.", "The hull is built from a list of measured and predicted phases of these elements, in the same method. Most of those were relaxed by a learned potential and then loosely by DFT, which in a few left the potential's cell as it was.", "The formation energy is relative to bcc Rb, bcc Li, rhombohedral Sb and Cl₂ molecules.", "Our list of phases has no other structure of this formula, so none was compared.", "Its gap is called direct or indirect in the zone of the magnetic cell, which is twice as large as the crystal's primitive cell and folds its bands.", "r²SCAN+rVV10 can choose the wrong magnetic order, or give one to a crystal that really has none."], "caution": "Some of these results are doubtful; see the notes after them.", "structure": {"cell": {"a": 6.543, "c": 7.237}, "sites": [["Rb", "1a", 0, 0, 0], ["Li", "1d", "1/3", "2/3", 0.5], ["Sb", "1f", "2/3", "1/3", 0.5], ["Cl", "6l", 0.369, 0.0027, 0.7007]], "relaxed_in": "r²SCAN+rVV10", "before_relaxation": {"source": "a calculated one from the Alexandria database", "space_group": "P312", "cell": {"a": 6.73, "c": 7.363}, "sites": [["Rb", "1a", 0, 0, 0], ["Li", "1d", "1/3", "2/3", 0.5], ["Sb", "1f", "2/3", "1/3", 0.5], ["Cl", "6l", 0.3774, 0.0063, 0.6995]]}}, "values": {"formation_energy_eV_per_atom": -1.513, "energy_above_hull_meV_per_atom": 79, "cohesive_energy_eV_per_atom": 2.97, "band_gap_eV": 0.36, "gap_is_direct": false, "least_direct_gap_eV": 0.47, "density_g_per_cm3": 2.64, "volume_Å3_per_atom": 29.81, "magnetic_order": "antiferromagnetic", "kind_of_order_is_decided_in_this_method": false, "net_moment_μB_per_formula_unit": 0.0, "formation_energy_with_spin_orbit_eV_per_atom": -1.509, "band_gap_with_spin_orbit_eV": 0.35, "dimensions_of_bonding": 3, "is_polar": false, "nearest_neighbours_Å": {"Sb–Cl": 2.52, "Li–Cl": 2.55, "Rb–Cl": 3.24}, "neighbours": {"Rb": "6 Cl at 3.24 Å [RbCl₆ octahedron, angles 80 to 100°]", "Li": "6 Cl at 2.55 Å [LiCl₆ octahedron, angles 83 to 96°]", "Sb": "6 Cl at 2.52 Å [SbCl₆ octahedron, angles 84 to 96°]", "Cl": "1 Sb at 2.52 Å, 1 Li at 2.55 Å and 1 Rb at 3.24 Å"}, "shortest_distances_of_other_pairs_Å": {"Li–Sb": 3.78}, "lowest_mixture_of_other_formulas": [{"formula": "RbSbCl6", "space_group": "C2/c", "share_of_atoms": 0.444, "formation_energy_eV_per_atom": -1.365, "structure_is_from": "the Materials Project"}, {"formula": "LiCl", "space_group": "Fm-3m", "share_of_atoms": 0.222, "formation_energy_eV_per_atom": -2.126, "structure_is_from": "the Materials Project"}, {"formula": "RbSb2Cl7", "space_group": "P-1", "share_of_atoms": 0.185, "formation_energy_eV_per_atom": -1.367, "structure_is_by_analogy": true}, {"formula": "Rb2SbCl5", "space_group": "P2_1/c", "share_of_atoms": 0.148, "formation_energy_eV_per_atom": -1.751, "structure_is_by_analogy": true}], "energy_above_that_mixture_meV_per_atom": 79}, "notes_on_the_results": {"notes": ["Through its 6 Cl, Li shares edges with 3 Sb. Through its 6 Cl, Sb shares edges with 3 Li. That count leaves out Rb.", "The magnetic order is undecided, since the lowest states are too close to rank with confidence.", "The gap depends on the order: in r²SCAN+rVV10 and on the same k-points, another state, with a net moment of 1.0 μB per formula unit, has a gap that is 0.13 eV narrower.", "In r²SCAN+rVV10, a gap as narrow as this crystal's is often half the real one, or less.", "By the formula's charges, its Sb has a partly filled s shell, so in the real crystal those ions may split into two valences, and have no moments. In our tests the lowest forms of BaBiO₃, SrBiO₃ and BiO₂ had two Bi sites and no moments."], "on_the_method": {"known_error": "On compounds with a large volume per atom in our tests, it missed measured formation enthalpies by 0.06 eV per atom and volumes by 1.7% on average. Its competing phases and elements may have used any of our builds. Put on one zero, their energies agreed within 0.13 meV per atom in nine of ten, but about one magnetic run in fifty ended in another state."}}, "run_times": {"relaxation_and_ground_state": ["The learned potential PET-MAD, first guess at the structure, which DFT may not use (9 atoms): 9 s on 4 vCPUs (AMD EPYC).", "r²SCAN+rVV10 single point, 5 runs (9 atoms): from 11 s (81 k-points, light settings) to 22 s (100 k-points, spin-polarised, light settings) on 4 vCPUs (Intel Xeon), summing to 93 s.", "r²SCAN+rVV10 single point, 6 runs (spin-polarised): from 10 s (18 atoms, 50 k-points, light settings) to 17 s (18 atoms, 48 k-points, light settings) on 16 vCPUs (Intel Xeon), summing to 84 s.", "r²SCAN+rVV10 relaxation (9 atoms, 81 k-points, spin-polarised, 6 steps): 16 s on 16 vCPUs (Intel Xeon).", "r²SCAN+rVV10 single point with band energies, 3 runs (18 atoms, spin-polarised): from 23 s (96 k-points, bands at 10 k-points) to 36 s (96 k-points, bands at 35 k-points) on 16 vCPUs (Intel Xeon), summing to 85 s.", "r²SCAN+rVV10+SOC single point with band energies (18 atoms, 32 k-points, bands at 8 k-points): 29 s on 16 vCPUs (Intel Xeon).", "Together these used 64 vCPU-minutes."]}}